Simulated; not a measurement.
{"formula": "Ca2As2O7", "space_group": "C2/m", "property": "vacancy", "of": {"defect": "O vacancy", "charge": 0}, "method": {"name": "r²SCAN supercell, relaxed in a fixed cell", "program": "dft", "known_error": "In 25 pure metals the vacancy's energy was 0.3 eV from the measured one on average and up to 1.1 eV off, and O's in twelve oxides 0.8 eV and up to 1.9; no alloy or metallic compound was checked, and of magnetic compounds only two oxides, whose O vacancies were 0.3 and 0.9 eV too high."}, "notes": ["Only the neutral defect was calculated, though in a crystal with a gap a charged one may cost less.", "An element's sites are numbered in the order in which the structure lists them.", "The remaining notes are on the crystal's structure and ground state.", "A real form can lie above another if it is made at high pressure or temperature. DFT can also misrank two forms, as r²SCAN puts rutile above anatase, and hcp Co above bcc.", "The gap in r²SCAN is typically 20 to 30% too narrow, by our tests."], "caution": "The crystal's structure or ground state is in some doubt; see the notes after the results.", "structure": {"cell": {"a": 7.064, "b": 9.321, "c": 4.909, "beta": 101.5}, "sites": [["Ca", "4g", 0, 0.3067, 0], ["As", "4i", 0.226, 0, 0.4092], ["O", "2c", 0, 0, 0.5], ["O", "4i", 0.381, 0, 0.7135], ["O", "8j", 0.2341, 0.1494, 0.2237]], "relaxed_in": "r²SCAN", "starting_structure": "a calculated one from the Materials Project"}, "values": {"formation_energy_with_its_atom_put_in_its_element_eV": null, "element_as": null, "change_of_net_moment_muB": null}, "ground_state": {"method": "r²SCAN", "program": "dft", "energy_above_hull_meV_per_atom": 9, "magnetic_order": "none"}, "notes_on_the_results": {"notes": ["Its energy isn't settled. Of the 52 atoms over 5.0 Å away, it moves 2 by more than the 0.5 Å that is allowed. The largest such move is O's 0.50 Å, so the supercell may be too small for it, or the crystal unstable. The crystal itself has a lower form, into which the defect lets it relax. With the atom put back, the supercell of 88 atoms relaxes to 3 meV per atom under the crystal, or 0.24 eV in all. There O has moved furthest, by 0.47 Å, and to within 0.1 Å the space group is C2/c. In a supercell of 88 atoms that repeats every 10.9 Å, the calculation gave 2.76 eV for the vacancy on O3, against O₂ molecules. The vacancy is set against the supercell relaxed without it, which lies 0.24 eV under the undistorted crystal. A lone vacancy's energy in this crystal may be very different, so nothing here counts as a value. A learned potential (PET-OMat) finds the crystal itself ready to distort, as DFT does, so DFT started from the undistorted crystal. Other minima weren't looked for, and one may be lower.", "The remaining notes are on the crystal's structure and ground state.", "The crystal lies 9 meV per atom above another structure of this formula, one built by analogy with a form of Ca₂V₂O₇, in space group P-1."]}, "run_times": {"this_property": ["The learned potential PET-OMat, relaxations of a supercell with a vacancy (87 atoms, 3 defect positions): 2.9 min on 16 vCPUs (AMD EPYC).", "r²SCAN relaxation in a fixed cell, 4 runs (4 k-points): from 27 s (87 atoms, 8 steps) to 51 s (87 atoms, 14 steps) on 16 vCPUs (AMD EPYC), summing to 2.6 min.", "r²SCAN single point, 8 runs: from 21 s (87 atoms, 4 k-points, spin-polarised) to 49 s (88 atoms, 18 k-points) on 16 vCPUs (AMD EPYC), summing to 4.2 min.", "r²SCAN single point, 2 runs (11 atoms): 7 s (32 k-points) and 13 s (144 k-points) on 4 vCPUs (AMD EPYC).", "Together these used 2.6 vCPU-hours.", "Its runs, timed or not, include those on the perfect crystal, but not any shared ones behind its element's energy."]}}